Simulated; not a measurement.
{"formula": "Ti3Zn2Sn", "space_group": "Cmmm", "property": "magnetic moments under pressure", "method": {"name": "r²SCAN, from cells of slightly less and more volume with the shape and atoms relaxed, at 0 K", "program": "dft", "known_error": "In our tests of r²SCAN on three strongly magnetic metals, the net moment's fall with pressure was within 12% of the measured one in two of them, but three times too small in YFe₂, and in 29 crystals whose d ln m/d ln V was 1 or more, another meta-GGA found no magnetic order in half, and typically differed by a factor of two in the rest."}, "notes": ["The values leave out spin–orbit coupling.", "The remaining notes are on the crystal's structure and ground state.", "r²SCAN can give a metal moments that are too large, or that the real one lacks, and can choose the wrong order."], "structure": {"cell": {"a": 4.018, "b": 12.047, "c": 4.154}, "sites": [["Ti", "2a", 0, 0, 0], ["Ti", "4i", 0, 0.3281, 0], ["Zn", "4j", 0, 0.1744, 0.5], ["Sn", "2c", 0.5, 0, 0.5]], "relaxed_in": "r²SCAN", "starting_structure": "a calculated one from the Alexandria database"}, "values": {"log_moment_slope_with_log_volume": 0.88, "hydrostatic_bulk_modulus_GPa": 109}, "ground_state": {"method": "r²SCAN", "program": "dft", "energy_above_hull_meV_per_atom": 40, "magnetic_order": "antiferromagnetic"}, "notes_on_the_results": {"notes": ["With 2% less and more volume (steps of 0.02 in ln V), and the shape and atoms relaxed, in the same magnetic order, the pressure changes by +2.27 and −2.09 GPa, which is a bulk modulus of 109 GPa. Each 1% of volume changes a by 0.33%, b by 0.35% and c by 0.33%.", "The integral of the spin density's size, which is 0.63 μB per atom, changes by −1.81% when squeezed and by +1.71% when stretched, so d ln m/d ln V is 0.88."]}, "run_times": {"this_property": ["r²SCAN relaxation in a fixed cell, 6 runs (12 atoms, 432 k-points, spin-polarised): from 30 s (2 steps) to 51 s (3 steps) on 16 vCPUs, summing to 4.2 min."]}}